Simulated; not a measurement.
{"step": "TiCl4* → TiCl3* + Cl*", "face": "TiN(100)", "about": "Part of a network of reactions for the thermal atomic layer deposition of TiN on itself. The slab was cut from the crystal at rev-vdW-DF2's lattice (a = 4.230 Å), and is 6.4 Å thick, with its lowest 50% of atoms held and N and Ti outermost. In rev-vdW-DF2 it had the lowest surface energy of 6 endings with the film's own formula, of 6 low-index faces that aren't polar, each in its smallest cell. In rev-vdW-DF2's tests of this slab with Cl, CO and an adatom, a finer k-mesh than the energies' moved an energy of adsorption by up to 0.03 eV (1.4%), a wider cell (where the site was the same) by 0.010 eV (0.5%), and more held layers by 0.12 eV (6.2%), where the percentages are of those energies' mean size. Its low work function can bring the program's warning of density in the vacuum, but 7.5 Å more vacuum moved the energies of NH₃, NH₂ and Br by under 0.001 eV (0.1% of their binding). Vibrations are taken on a rigid slab, so by the reduced mass the stretch of a bond to one of its N, other than H's, can be a quarter or more too low.", "method": "Plane-wave PAW DFT in our DFT code. rev-vdW-DF2 made the structures and vibrations, from starts that learned potentials proposed, and r²SCAN+rVV10, optB88-vdW and RPBE are single points on those structures. optB88-vdW is close kin to rev-vdW-DF2, so their agreement shows little, and RPBE has no dispersion, so it binds large fragments too weakly. A star marks what is adsorbed. Each fragment is alone in its cell on a clean face, where a film that grows is crowded and rough. Energies are electronic, with no zero-point energy unless they say so. The slab is Ti48N48, with its lowest 48 atoms held, in a cell of 1.07 nm² by 22.5 Å, with a dipole correction. Its k-mesh is 2×2 shifted for structures and 3×3 for energies, which are extrapolated from a Gaussian smearing of 0.2 eV. Each energy had a search for lower electronic states. rev-vdW-DF2's also tested for a magnet, and the other methods have spin only where it found one. Wavenumbers are with the slab held still, so by the reduced mass the stretch of a bond to one of its atoms is too low, by up to about half where that atom is much the lighter. Reactants and products are each at their lowest found, and apart, from runs that aren't among those timed here. For a metal complex that any cycle doses, a whole silane, H2, O2, O3 and N2O, that is only among the forms in which it lands from the gas. Free molecules and solids were relaxed in rev-vdW-DF2 too, in cells and meshes of their own, and each method has one cutoff for them and the slab. Atoms count as bonded within 1.22 times the sum of their covalent radii plus 0.1 Å, and hollows of different stacking aren't told apart.", "search": "The learned potential PET-MAD began 18 scans and 40 guesses with the bonds half made, and refined the lowest, which it also tried at 24 other places. Another learned potential climbed from 32 copies of the lowest tops. DFT tried 1 of the lowest paths, and a lower one may exist. Moves between sites and conformers are taken to be faster than the step. One calculator jumped between all these structures, which is the likely cause of any warning on its trajectory's energy.", "known_errors": ["Against 15 barriers of small molecules on Ru, Rh, Ir and NiAl, derived from measurements (three are those of functionals that match molecular beams, one of them RPBE), the mean absolute error was 0.41 eV (46% of the mean size) in rev-vdW-DF2, 0.50 (55%) in r²SCAN+rVV10, 0.35 (39%) in optB88-vdW and 0.16 (18%) in RPBE. On average rev-vdW-DF2 put the 7 from the gas 0.56 eV (77%) too low, the 5 splittings on the surface 0.29 eV (31%) too low and the 3 recombinations 0.28 eV (22%) too high. In rev-vdW-DF2, 29 differences between them of over 0.2 eV (0.87 on average) were 58% off, and 86% had the right sign. So rev-vdW-DF2 missed our pass mark (0.2 eV and 25%, with differences under 50% off and 85% right in sign). RPBE met it. Trends between faces are barely tested. No measured case had a halogen, a precursor or a large ligand, or was on Mo or a silicide.", "In all 26 whole reactions that were checked against tabulated enthalpies (of metal halides, carbonyls and RuO₄), all four methods put the way from the gaseous precursor to the film too far uphill, by a mean 1.6 to 1.9 eV a molecule (47% to 57% of the mean size). Their spread doesn't show this error, and how it's shared among the steps is unknown.", "A random 162 steps were searched again on PET-MAD alone, about three times as hard and from another seed. In rev-vdW-DF2 its top was over 0.1 eV lower (about 14% of a typical barrier) in 24, and that much higher in 11. Only 10 of the lower ones were converged saddles that lead to the products, and those were at most 0.5 eV lower.", "As a test of the program alone, VASP made r²SCAN+rVV10 single points on the same structures for 1099 steps of smaller fragments without spin. Its barriers differed from our DFT code's by a mean 0.004 eV (0.6% of their mean size), and by at most 0.03."], "outcome": "The top is a saddle that was converged on DFT's forces, with a negative curvature along its mode. DFT relaxations from its two sides gave the structures before and after it. Those could stop at 0.05 eV/Å, so either may be a shelf and no true minimum.", "top_above_the_reactants_eV": {"rev-vdW-DF2": 1.23, "r²SCAN+rVV10": 1.3, "optB88-vdW": 1.2, "RPBE": 1.13, "range": "0.17 eV, 14% of their mean size (0.10 eV without RPBE)"}, "top_above_the_free_molecule_eV": {"rev-vdW-DF2": -2.61, "r²SCAN+rVV10": -3.08, "optB88-vdW": -2.8, "RPBE": -0.95, "range": "2.13 eV, 90% of their mean size (0.47 eV without RPBE)", "signs": "agree"}, "reaction_energy_eV": {"rev-vdW-DF2": 0.96, "r²SCAN+rVV10": 0.88, "optB88-vdW": 0.92, "RPBE": 0.67, "range": "0.29 eV, 34% of their mean size (0.08 eV without RPBE)", "signs": "agree"}, "rates": {"about": "By transition-state theory, at kT/h over the highest in free energy of the top and the two sides, with no tunnelling, diffusion or count of equivalent paths. Where two fragments meet, a constant is per site, and is to be multiplied by both coverages. The adsorbate's atoms vibrate harmonically on a rigid slab, with imaginary modes and those under 50 cm⁻¹ raised to that, which understates the entropy of what is loosely bound.", "°C": [200, 300, 400], "forward": {"rev-vdW-DF2_zero_point_change_to_the_top_eV": -0.02, "rev-vdW-DF2_prefactor_over_the_top_at_300_°C_per_s": "1.4e+13", "log10_rate_constant_per_s": {"rev-vdW-DF2": [0.3, 2.6, 4.2], "r²SCAN+rVV10": [-0.5, 1.9, 3.6], "optB88-vdW": [0.5, 2.8, 4.3], "RPBE": [1.3, 3.4, 4.9], "range": [1.8, 1.5, 1.3], "range_without_RPBE": [1.0, 0.9, 0.7]}}, "backward": {"rev-vdW-DF2_zero_point_change_to_the_top_eV": 0.0, "rev-vdW-DF2_prefactor_over_the_top_at_300_°C_per_s": "9.1e+11", "log10_rate_constant_per_s": {"rev-vdW-DF2": [9.1, 9.6, 9.9], "r²SCAN+rVV10": [7.4, 8.2, 8.7], "optB88-vdW": [8.9, 9.5, 9.8], "RPBE": [7.1, 7.9, 8.5], "range": [2.0, 1.7, 1.4], "range_without_RPBE": [1.7, 1.4, 1.2]}}, "from_the_gas": {"about": "Of an ideal gas that is trapped at every collision, and then either leaves or takes this step, on 15 sites a nm².", "collisions_per_site_and_s_at_10_Pa": [5900.0, 5300.0, 4900.0], "log10_chance_per_collision": {"rev-vdW-DF2": [0.0, 0.0, 0.0], "r²SCAN+rVV10": [0.0, 0.0, 0.0], "optB88-vdW": [0.0, 0.0, 0.0], "RPBE": [0.0, 0.0, 0.0], "range": [0.0, 0.0, 0.0], "range_without_RPBE": [0.0, 0.0, 0.0]}}}, "in_rev-vdW-DF2": {"apart": {"TiCl4*": "Ti to 1 N and 4 Ti; Cl to 1 Ti (×4)", "TiCl3*": "Ti to 1 N and 4 Ti; Cl to 1 Ti (×3)", "Cl*": "Cl to 1 Ti"}, "along_the_path": {"before": {"eV_against_the_top_on_the_structures_mesh": -1.23, "parting_Ti1–Cl5_Å": 2.38, "bonded": "Ti to 1 N and 4 Ti; Cl to 1 Ti (×4)"}, "top": {"eV_against_the_top_on_the_structures_mesh": 0.0, "parting_Ti1–Cl5_Å": 3.87, "bonded": "Ti to 1 N and 4 Ti; Cl to 1 Ti (×3); Cl to 2 Ti"}, "after": {"eV_against_the_top_on_the_structures_mesh": -0.17, "parting_Ti1–Cl5_Å": 5.0, "bonded": "Ti to 1 N and 4 Ti; Cl to 1 Ti (×4)"}}, "at_the_top": {"bonds_to_the_slab_Å": {"Ti1–N(s)": [1.95], "Ti1–Ti(s)": [2.86, 2.97, 3.04, 3.22], "Cl2–Ti(s)": [2.62], "Cl3–Ti(s)": [2.56], "Cl4–Ti(s)": [2.53], "Cl5–Ti(s)": [2.55, 2.93]}, "own_bonds_Å": {"Ti1–Cl2": 2.32, "Ti1–Cl3": 2.32, "Ti1–Cl4": 2.31}, "bader_charge_e": -0.98, "bader_charges_e": {"Ti1": 1.63, "Cl2": -0.66, "Cl3": -0.64, "Cl4": -0.63, "Cl5": -0.69}, "work_function_eV": {"clean": 3.17, "with_it": 4.48}, "d_band_centre_of_the_bonded_atoms_when_clean_eV": 0.79, "largest_move_of_a_slab_atom_Å": 0.18, "wavenumbers_cm-1": "52i 68 81 84 101 128 135 153 165 180 208 253 338 347 387", "structure_Å": "Ti1 0.00 0.00 2.02; Cl2 2.26 -0.05 2.57; Cl3 -2.14 -0.72 2.52; Cl4 -0.37 2.24 2.49; Cl5 -0.46 -3.83 2.28; Ti(s) -2.05 -0.61 -0.04; Ti(s) 0.50 -2.39 -0.08; Ti(s) 2.24 0.23 -0.03; Ti(s) -0.33 1.97 -0.02; N(s) 0.09 -0.19 0.09; Ti(s) -1.14 -4.73 -0.01"}}, "run_times": ["a search for a fragment's poses with the learned potential PET-MAD (101 atoms): 791 s on 16 vCPUs (Intel Xeon).", "a search for a step's saddles with the learned potential PET-MAD (101 atoms): 445 s on 16 vCPUs (AMD EPYC).", "rev-vdW-DF2 search for a saddle and its ends in our DFT code, with the learned potential PET-MAD choosing the steps (101 atoms): 342 s on 16 vCPUs (AMD EPYC).", "rev-vdW-DF2 relaxation of a slab in our DFT code (96 atoms): 72 s on 16 vCPUs (Intel Xeon).", "rev-vdW-DF2 single point on a slab in our DFT code, with a search for lower electronic states, 3 runs (96 to 101 atoms): 50 to 826 s each on 16 vCPUs (AMD EPYC, Intel Xeon).", "r²SCAN+rVV10 single point on a slab in our DFT code, with a search for lower electronic states, 2 runs (96 to 101 atoms): 131 to 311 s each on 16 vCPUs (AMD EPYC, Intel Xeon).", "optB88-vdW single point on a slab in our DFT code, with a search for lower electronic states, 2 runs (96 to 101 atoms): 58 to 105 s each on 16 vCPUs (AMD EPYC, Intel Xeon).", "RPBE single point on a slab in our DFT code, with a search for lower electronic states, 2 runs (96 to 101 atoms): 38 to 47 s each on 16 vCPUs (AMD EPYC, Intel Xeon).", "searches for saddles and their ends with a learned potential, and not DFT (101 atoms): 17 s on one shared H100.", "rev-vdW-DF2 force constants of an adsorbate by finite differences in our DFT code (101 atoms): 758 s on 16 vCPUs (Intel Xeon)."]}